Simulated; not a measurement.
{"formula": "Rb2Ag4S3", "space_group": "C2/m", "property": "self-trapping of a carrier as a small polaron", "of": {"carrier": "electron"}, "method": {"name": "r²SCAN supercell at one k-point, searched from several distortions in PBEsol, with the carrier's self-interaction avoided by taking its energy from an orbital of the distorted, neutral cell and its forces from a run with a twentieth of it", "program": "VASP 6.6.1, with our DFT code for the permittivities", "known_error": "In 34 cases in oxides and halides, of which only three were free holes, it agreed with measurement on whether a carrier traps itself."}, "notes": ["A starting distortion around a single atom was calculated for Ag, and for no other element. A lower state may have been missed, since the starting structures covered three of the four sites of Ag.", "Only a few of the crystal's bonds and sites were distorted, so a trap elsewhere isn't ruled out.", "The remaining notes are on the crystal's structure and ground state.", "r²SCAN puts Cu's and Ag's filled d levels too high, so such a compound's gap is typically 0.6 to 1.1 eV too narrow, and can close."], "structure": {"cell": {"a": 18.093, "b": 4.3, "c": 11.851, "beta": 108.39}, "sites": [["Rb", "4i", 0.1688, 0, 0.3407], ["Rb", "4i", 0.3113, 0, 0.1581], ["Ag", "4i", 0.0841, 0, 0.5833], ["Ag", "4i", 0.0873, 0, 0.0079], ["Ag", "4i", 0.4813, 0, 0.8688], ["Ag", "4i", 0.4882, 0, 0.6258], ["S", "4i", 0.0324, 0, 0.7742], ["S", "4i", 0.347, 0, 0.8929], ["S", "4i", 0.3614, 0, 0.4596]], "relaxed_in": "r²SCAN", "starting_structure": "a calculated one from the Materials Project"}, "values": {"trapping_energy_eV": 0.0}, "ground_state": {"method": "r²SCAN", "program": "our DFT code", "energy_above_hull_meV_per_atom": 1, "magnetic_order": "none"}, "notes_on_the_results": {"notes": ["The supercell has 54 atoms, and its images lie 11.1 Å apart. In that cell, at one mean-value k-point, away from Γ, VASP relaxed four starting distortions with PBEsol, in which none bound the electron, and then the likeliest of them with r²SCAN. In r²SCAN, at that k-point, the undistorted cell's lowest empty orbital is 47% on Ag, 45% on S and 8% on Rb, counting only what lies within spheres about the atoms, which would miss much of it if it is s-like.", "No self-trapped electron was found. From the likeliest starting structure it spread too far to count as localised in both functionals, even when the forces that it exerts on the atoms were artificially increased. So the trapping energy is given as 0. A large polaron, wider than the cell, isn't ruled out."]}, "run_times": {"this_property": ["Our DFT code, r²SCAN single point (18 atoms, 24 k-points): 15 s on 4 vCPUs (AMD EPYC).", "Our DFT code, r²SCAN DFPT permittivity and Born charges with their ground state (18 atoms, 25 k-points): 4.7 min on 16 vCPUs (AMD EPYC).", "Our DFT code, r²SCAN DFPT Γ-point phonons with their ground state (18 atoms, 25 k-points): 23 min on 16 vCPUs (AMD EPYC)."]}}